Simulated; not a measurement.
{"formula": "Cu3Sn", "space_group": "Pmmn", "property": "dilute substitutional solute", "of": {"solute": "Ga"}, "method": {"name": "r²SCAN supercell, relaxed in a fixed cell and corrected for its strain", "program": "dft", "known_error": "In pure non-magnetic metals, plain r²SCAN missed 22 measured heats of solution by 0.13 eV on average and up to 0.5, 32 changes of volume by 0.6 Å³ and up to 3.8, with transition metals' the worst, and 18 bindings with a vacancy by 0.07 eV and up to 0.2, and all three heats at saturation were 0.3 to 0.7 eV too high; no compound was checked."}, "notes": ["One atom of Ga took the place of one of Sn or Cu in a supercell of 64 atoms that repeats every 10.2 Å, and the atoms were relaxed in the fixed cell. Each of three unlike sites was calculated.", "An element's sites are numbered in the order in which the structure lists them.", "The values leave out spin–orbit coupling.", "The remaining notes are on the crystal's structure and ground state.", "r²SCAN puts grey tin, the reference for Sn, about 0.1 eV per atom too far below white tin, the metal (against the real difference in Mehl et al., arXiv:2010.07168). So a metal's formation energy can be about 0.1 eV too high for each Sn atom, as our fit to measured intermetallics also finds, with a wide scatter. That changes its energy above the hull only where elemental Sn is a competing phase."], "caution": "The crystal's structure or ground state is in some doubt; see the notes after the results.", "structure": {"origin_choice": 2, "cell": {"a": 4.288, "b": 5.46, "c": 4.792}, "sites": [["Cu", "2a", 0.25, 0.25, 0.201], ["Cu", "4e", 0.25, 0.503, 0.6553], ["Sn", "2b", 0.25, 0.75, 0.1578]], "relaxed_in": "r²SCAN", "starting_structure": "a calculated one from the Materials Project"}, "values": {"replaces": "Sn", "heat_of_solution_from_its_element_eV": -0.37, "chemical_potential_of_the_replaced_atom_for_that_heat_from_its_element_eV": 0.0, "heat_of_solution_at_saturation_eV": 0.08, "change_of_volume_Å3_per_solute_atom": -7.0}, "ground_state": {"method": "r²SCAN", "program": "dft", "energy_above_hull_meV_per_atom": 32, "magnetic_order": "none"}, "notes_on_the_results": {"notes": ["Its heat of solution on Sn is −0.37 eV, counted from α-Ga (space group Cmce), so dissolving it gives off heat. By these energies the host lies above a mixture of other phases, and so can't grow in equilibrium. The conditions that those would set stand in for its growth, with a chemical potential, counted from the element at 0 K, of 0.00 eV for Sn. The heat would be 0.43 eV on Cu1 and 0.43 eV on Cu2. At saturation the heat on Sn is 0.08 eV, with chemical potentials, counted from the elements at 0 K, of −0.45 eV for Ga and 0.00 eV for Sn, in equilibrium with elemental Cu, elemental Sn and solid Cu₅Ga (structure by analogy). That heat depends on how stable solid Cu₅Ga really is, for which only a predicted structure was used. The higher the heat at saturation, the less dissolves. The host lies 32 meV per atom above its competing phases of other formulas, and is taken as level with them for the chemical potentials, which is a convention: setting them by the host and some of those phases could move a heat by many times that much.", "With the Ga on Sn, relaxing moves the nearest atoms: 12 Cu by 0.09 Å inwards on average. The Ga stays on the site, and as nearest neighbours has 12 Cu at 2.62 to 2.67 Å. By the cell's stress and the host's bulk modulus, each atom of Ga would shrink the crystal by 7.0 Å³, or 50% of a mean atom's volume. For the fixed cell's strain, 0.01 eV has been taken off its energy there. This state has no moments, and no run started with one on the solute.", "On Cu1 the Ga would change the volume by +5.8 Å³, and has 8 Cu at 2.50 to 3.14 Å and 4 Sn at 2.85 to 2.93 Å. On Cu2 it would change the volume by +5.6 Å³, and has 8 Cu at 2.56 to 2.98 Å and 4 Sn at 2.83 to 2.93 Å.", "No site between the atoms was calculated. Each cell was relaxed again after the Ga had been pushed 0.3 Å off its place, so that no symmetry could hold it. That gained no more than 0.02 eV. A lower form may still have been missed. Zero-point motion and the entropy of vibrations are left out.", "The remaining notes are on the crystal's structure and ground state.", "Another structure of this formula, one from the Materials Project in space group P6_3/mmc, lies 5 meV per atom below the crystal."]}, "run_times": {"this_property": ["Choice of a supercell: 2 s on 16 vCPUs (Intel Xeon).", "r²SCAN single point (8 atoms, 1,512 k-points): 27 s on 4 vCPUs (Intel Xeon 6975P-C).", "r²SCAN single point, 8 runs: from 12 s (8 atoms, 1,512 k-points) to 4.8 min (64 atoms, 189 k-points) on 16 vCPUs (AMD EPYC), summing to 17 min.", "r²SCAN relaxation in a fixed cell, 9 runs (64 atoms, 3×3×3 k-mesh): from 62 s (4 steps) to 2.7 min (5 steps) on 16 vCPUs (AMD EPYC), summing to 14 min.", "Together these used 8.3 vCPU-hours.", "Its runs, timed or not, include those on the perfect crystal, but not any shared ones behind its elements' energies and its competing phases."]}}